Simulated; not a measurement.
{"pair": "Si–Pt", "atomic_numbers": [14, 78], "series": ["Short-range repulsion between Si and another atom", "Short-range repulsion between Pt and another atom"], "about": "The energy of two neutral atoms as they're pushed together, over that of the separate atoms in the same method. It sets how an ion scatters and slows in plasma etching, sputtering and implantation. Each value is that of the lowest electronic state found with the nuclei at rest. A real collision can be too fast to stay in that state, and can eject electrons, and in a solid the neighbours change the last few eV.", "method": "All-electron calculations in PySCF, spin-unrestricted, with scalar relativity (spin-free X2C), Gaussian nuclei, density fitting and no spin–orbit coupling. The basis is Dyall's uncontracted all-electron triple-zeta one, to which we added even-tempered diffuse functions, and d and f functions in its gaps. It has no counterpoise correction. Of the functionals, r²SCAN is the main one, and only ωB97M-V has a term for dispersion.", "search": "At each distance r²SCAN searched the spins and the numbers of filled σ, π, δ and φ orbitals, in the like double-zeta basis, with real orbitals and the symmetry C2v. It moved one electron at a time, tried the neighbouring distances' configurations and orbitals, and tried opposite spins on the two atoms. The other methods ranked up to twelve of its configurations within 2 eV of its lowest, in that basis. Its own lowest few and each of theirs were then run in the triple-zeta basis, where each method gives its lowest. They all start from r²SCAN's orbitals, so they can miss a state that it puts higher or lacks, as where Hartree–Fock would part the two spins further, or slide into another of the same symmetry. No solution's stability was tested, so one may be a saddle point, and too high. For each free atom, up to eight within 2 eV were run in every method. A d-block atom was also run from every high-spin filling of its s and d orbitals, and of their hybrids. Under about 100 eV, Hartree–Fock then made a like search of its own for the pair, and gives the lower of its two results. MP2 and CCSD(T) weren't run on that search's states.", "correlated_methods": "CCSD(T) is unrestricted MP2 in the triple-zeta basis, plus the difference between CCSD(T) and MP2 in the double-zeta one, without its highest empty orbitals. For the pair it's the lowest over the configurations that are lowest in r²SCAN, ωB97M-V or MP2. A run with an amplitude over 0.6 has broken down, and isn't counted, for the pair or for an atom. CCSD(T) also needs the same Hartree–Fock determinant in both bases. So under 100 eV it isn't given where a jump in the difference between their MP2 correlation energies suggests otherwise, as at about 0.2% of points. MP2 and CCSD(T) correlate the outer 14 of the 92 electrons, and are given only at distances where a gap still lies between those and the rest. In MP2 tests of four heavy pairs that freeze shallow shells, that raised the repulsion by up to 4% at 20 to 110 eV, and by up to 16% at a few eV.", "formulas": "ZBL, Kr–C and Molière aren't calculations of this pair. They're the general screened Coulomb formulas that simulators of sputtering and implantation use, with the last two on Firsov's screening length, as in SDTrimSP's manual (Mutzke et al., report IPP 2019-02).", "numerical_checks": "A sample of 89 pairs was searched again, about twice as widely. Atoms with open d shells are the hardest to search, and there is one such atom in 39 of those pairs, and two in 14. Of the sample's 1845 distances, the second search was over 0.05 eV lower at 5 (at worst by 0.08 eV, for Mg–La at 2.2 Å, or 4% of its energy of 2.11 eV), and the first at 4 (at worst by 0.12 eV, for Br–Zr at 2 Å, or 7.1% of its energy of -1.67 eV). At 24 test geometries of 12 pairs, a much finer grid, exact integrals on the same density, and dropping fewer nearly dependent functions each moved r²SCAN's repulsion by at most 0.004 eV, and at most 0.7%.", "lab_check": "This sort of pair hasn't been checked against measurements, which we have only for pairs of noble gases. Pairs of noble gases missed our check against 26 curves of 14 pairs, which were fitted to the scattering of fast beams between 1954 and 1974, and mostly come from one review (Leonas, Sov. Phys. Usp. 15, 266 (1973)). At the middles of those curves, from 0.4 to 78 eV, r²SCAN's closest approach is off by a mean 5.4% (the mark was 5%, the signed mean is +3.7% and the worst 13%), CCSD(T)'s by 5.4% and the ZBL formula's by 9.7%. In its changes between pairs, of a mean 0.61 Å, r²SCAN is off by 21% (the mark was a third), with the right sign in 219 of the 222 over 0.1 Å.", "doubts": ["All the methods lack spin–orbit coupling, which is strong in Pt. In rough tests of six pairs with W, Pt, Pb or Bi (smeared r²SCAN without spin, in the double-zeta basis), it raised the repulsion by 8 to 48% at 2 to 5 eV, and moved it by up to 5% near 35 eV, and by at most 0.6% over 200 eV. So the last few eV are probably too low, and the free atom's spin needn't be the real one's."], "free_atoms_in_r²SCAN": {"Si": {"spin": 2, "highest_filled_level_eV": -4.9}, "Pt": {"spin": 2, "highest_filled_level_eV": -5.54}}, "energies_eV": [{"distance_Å": 0.25, "r²SCAN": 10163.6, "LDA": 10147.5, "PBE0": 10160.4, "ωB97M-V": 10163.9, "Hartree–Fock": 10169.7, "ZBL": 10944.3, "Kr–C": 10214.1, "Molière": 10348.2}, {"distance_Å": 0.3, "r²SCAN": 6501.3, "LDA": 6487.8, "PBE0": 6499.1, "ωB97M-V": 6501.8, "Hartree–Fock": 6507.6, "ZBL": 7058.5, "Kr–C": 6583.9, "Molière": 6944.7}, {"distance_Å": 0.35, "r²SCAN": 4369.8, "LDA": 4357.9, "PBE0": 4368.0, "ωB97M-V": 4370.5, "Hartree–Fock": 4375.8, "ZBL": 4754.6, "Kr–C": 4422.7, "Molière": 4874.3}, {"distance_Å": 0.4, "r²SCAN": 3041.7, "LDA": 3031.1, "PBE0": 3040.2, "ωB97M-V": 3042.4, "Hartree–Fock": 3047.6, "ZBL": 3313.1, "Kr–C": 3066.7, "Molière": 3529.2}, {"distance_Å": 0.45, "r²SCAN": 2161.1, "LDA": 2152.2, "PBE0": 2159.9, "ωB97M-V": 2161.8, "Hartree–Fock": 2165.9, "ZBL": 2372.4, "Kr–C": 2181.6, "Molière": 2612.7}, {"distance_Å": 0.5, "r²SCAN": 1561.5, "LDA": 1554.0, "PBE0": 1560.7, "ωB97M-V": 1562.1, "Hartree–Fock": 1565.6, "MP2": 1563.9, "CCSD(T)": 1564.3, "ZBL": 1737.0, "Kr–C": 1585.3, "Molière": 1966.0}, {"distance_Å": 0.6, "r²SCAN": 863.6, "LDA": 858.0, "PBE0": 863.3, "ωB97M-V": 864.2, "Hartree–Fock": 867.1, "MP2": 865.5, "CCSD(T)": 865.9, "ZBL": 980.9, "Kr–C": 881.0, "Molière": 1152.4}, {"distance_Å": 0.7, "r²SCAN": 510.3, "LDA": 505.9, "PBE0": 510.3, "ωB97M-V": 511.0, "Hartree–Fock": 513.8, "MP2": 512.3, "CCSD(T)": 512.6, "ZBL": 583.7, "Kr–C": 516.0, "Molière": 697.3}, {"distance_Å": 0.8, "r²SCAN": 312.9, "LDA": 309.0, "PBE0": 313.0, "ωB97M-V": 313.6, "Hartree–Fock": 316.8, "MP2": 314.8, "CCSD(T)": 315.2, "ZBL": 361.1, "Kr–C": 314.3, "Molière": 431.3}, {"distance_Å": 0.9, "r²SCAN": 194.1, "LDA": 191.0, "PBE0": 194.4, "ωB97M-V": 194.8, "Hartree–Fock": 197.8, "MP2": 195.8, "CCSD(T)": 196.3, "ZBL": 230.2, "Kr–C": 197.0, "Molière": 271.1}, {"distance_Å": 1.0, "r²SCAN": 119.7, "LDA": 117.1, "PBE0": 120.0, "ωB97M-V": 120.4, "Hartree–Fock": 123.2, "MP2": 120.8, "CCSD(T)": 121.3, "ZBL": 150.5, "Kr–C": 126.2, "Molière": 172.6}, {"distance_Å": 1.1, "r²SCAN": 73.09, "LDA": 70.94, "PBE0": 73.48, "ωB97M-V": 73.7, "Hartree–Fock": 76.31, "MP2": 73.64, "CCSD(T)": 74.28, "ZBL": 100.5, "Kr–C": 82.15, "Molière": 111.0}, {"distance_Å": 1.2, "r²SCAN": 43.95, "LDA": 41.79, "PBE0": 44.29, "ωB97M-V": 44.4, "Hartree–Fock": 47.11, "MP2": 43.91, "CCSD(T)": 44.63, "ZBL": 68.42, "Kr–C": 54.16, "Molière": 71.95}, {"distance_Å": 1.3, "r²SCAN": 25.14, "LDA": 23.22, "PBE0": 25.51, "ωB97M-V": 25.61, "Hartree–Fock": 28.76, "MP2": 24.89, "CCSD(T)": 25.65, "ZBL": 47.37, "Kr–C": 36.07, "Molière": 46.98}, {"distance_Å": 1.4, "r²SCAN": 13.17, "LDA": 11.41, "PBE0": 13.56, "ωB97M-V": 13.66, "Hartree–Fock": 16.82, "MP2": 12.76, "CCSD(T)": 13.58, "ZBL": 33.32, "Kr–C": 24.21, "Molière": 30.86}, {"distance_Å": 1.5, "r²SCAN": 5.499, "LDA": 3.858, "PBE0": 5.916, "ωB97M-V": 6.007, "Hartree–Fock": 9.23, "MP2": 4.974, "CCSD(T)": 5.849, "ZBL": 23.78, "Kr–C": 16.35, "Molière": 20.37}, {"distance_Å": 1.6, "r²SCAN": 0.616, "LDA": -0.936, "PBE0": 1.052, "ωB97M-V": 1.143, "Hartree–Fock": 4.422, "MP2": 0.003, "CCSD(T)": 0.919, "ZBL": 17.19, "Kr–C": 11.1, "Molière": 13.51}, {"distance_Å": 1.8, "r²SCAN": -4.218, "LDA": -5.639, "PBE0": -3.75, "ωB97M-V": -3.653, "Hartree–Fock": -0.308, "MP2": -4.916, "CCSD(T)": -3.991, "ZBL": 9.311, "Kr–C": 5.185, "Molière": 6.008}, {"distance_Å": 2.0, "r²SCAN": -5.579, "LDA": -6.918, "PBE0": -5.089, "ωB97M-V": -4.976, "Hartree–Fock": -1.639, "MP2": -6.232, "CCSD(T)": -5.413, "ZBL": 5.245, "Kr–C": 2.455, "Molière": 2.705}], "closest_approach": {"about": "The turning point of a head-on collision with that energy in the centre-of-mass frame, by interpolating each method's energies.", "values": [{"energy_eV": 1, "distance_Å": {"r²SCAN": 1.59, "LDA": 1.553, "PBE0": 1.601, "ωB97M-V": 1.604, "Hartree–Fock": 1.716, "MP2": 1.575, "CCSD(T)": 1.598, "ZBL": 2.639, "Kr–C": 2.244, "Molière": 2.253}, "formulas'_errors_in_%_of_r²SCAN's_distance": {"ZBL": 66.0, "Kr–C": 41.1, "Molière": 41.7}, "of_the_methods_but_Hartree–Fock": {"spread_in_%_of_r²SCAN's_distance": 3.2, "against_ZBL": "all stop the atoms closer together"}}, {"energy_eV": 3, "distance_Å": {"r²SCAN": 1.545, "LDA": 1.515, "PBE0": 1.554, "ωB97M-V": 1.556, "Hartree–Fock": 1.641, "MP2": 1.534, "CCSD(T)": 1.552, "ZBL": 2.206, "Kr–C": 1.946, "Molière": 1.974}, "formulas'_errors_in_%_of_r²SCAN's_distance": {"ZBL": 42.8, "Kr–C": 26.0, "Molière": 27.8}, "of_the_methods_but_Hartree–Fock": {"spread_in_%_of_r²SCAN's_distance": 2.6, "against_ZBL": "all stop the atoms closer together"}}, {"energy_eV": 10, "distance_Å": {"r²SCAN": 1.436, "LDA": 1.416, "PBE0": 1.441, "ωB97M-V": 1.442, "Hartree–Fock": 1.488, "MP2": 1.431, "CCSD(T)": 1.441, "ZBL": 1.776, "Kr–C": 1.627, "Molière": 1.674}, "formulas'_errors_in_%_of_r²SCAN's_distance": {"ZBL": 23.7, "Kr–C": 13.3, "Molière": 16.6}, "of_the_methods_but_Hartree–Fock": {"spread_in_%_of_r²SCAN's_distance": 1.9, "against_ZBL": "all stop the atoms closer together"}}, {"energy_eV": 30, "distance_Å": {"r²SCAN": 1.27, "LDA": 1.258, "PBE0": 1.272, "ωB97M-V": 1.272, "Hartree–Fock": 1.292, "MP2": 1.268, "CCSD(T)": 1.273, "ZBL": 1.431, "Kr–C": 1.346, "Molière": 1.407}, "formulas'_errors_in_%_of_r²SCAN's_distance": {"ZBL": 12.7, "Kr–C": 6.0, "Molière": 10.8}, "of_the_methods_but_Hartree–Fock": {"spread_in_%_of_r²SCAN's_distance": 1.2, "against_ZBL": "all stop the atoms closer together"}}, {"energy_eV": 100, "distance_Å": {"r²SCAN": 1.037, "LDA": 1.032, "PBE0": 1.038, "ωB97M-V": 1.038, "Hartree–Fock": 1.044, "MP2": 1.039, "CCSD(T)": 1.04, "ZBL": 1.101, "Kr–C": 1.054, "Molière": 1.124}, "formulas'_errors_in_%_of_r²SCAN's_distance": {"ZBL": 6.2, "Kr–C": 1.6, "Molière": 8.4}, "of_the_methods_but_Hartree–Fock": {"spread_in_%_of_r²SCAN's_distance": 0.8, "against_ZBL": "all stop the atoms closer together"}}, {"energy_eV": 300, "distance_Å": {"r²SCAN": 0.809, "LDA": 0.806, "PBE0": 0.809, "ωB97M-V": 0.809, "Hartree–Fock": 0.811, "MP2": 0.81, "CCSD(T)": 0.81, "ZBL": 0.84, "Kr–C": 0.81, "Molière": 0.878}, "formulas'_errors_in_%_of_r²SCAN's_distance": {"ZBL": 3.9, "Kr–C": 0.1, "Molière": 8.6}, "of_the_methods_but_Hartree–Fock": {"spread_in_%_of_r²SCAN's_distance": 0.5, "against_ZBL": "all stop the atoms closer together"}}, {"energy_eV": 1000, "distance_Å": {"r²SCAN": 0.574, "LDA": 0.573, "PBE0": 0.574, "ωB97M-V": 0.574, "Hartree–Fock": 0.575, "MP2": 0.574, "CCSD(T)": 0.574, "ZBL": 0.596, "Kr–C": 0.578, "Molière": 0.628}, "formulas'_errors_in_%_of_r²SCAN's_distance": {"ZBL": 3.9, "Kr–C": 0.6, "Molière": 9.4}, "of_the_methods_but_Hartree–Fock": {"spread_in_%_of_r²SCAN's_distance": 0.3, "against_ZBL": "all stop the atoms closer together"}}, {"energy_eV": 3000, "distance_Å": {"r²SCAN": 0.402, "LDA": 0.4015, "PBE0": 0.4019, "ωB97M-V": 0.402, "Hartree–Fock": 0.4022, "ZBL": 0.4145, "Kr–C": 0.4031, "Molière": 0.4266}, "formulas'_errors_in_%_of_r²SCAN's_distance": {"ZBL": 3.1, "Kr–C": 0.3, "Molière": 6.1}, "of_the_methods_but_Hartree–Fock": {"spread_in_%_of_r²SCAN's_distance": 0.1, "against_ZBL": "all stop the atoms closer together"}}]}, "momentum_transfer_cross_section": {"about": "The classical scattering integral of 1 − cos θ over the impact area, at that energy in the centre-of-mass frame, by our own quadrature. A calculated curve counts only where it's positive, so the pair's attraction is left out. The nuclear stopping is the energy that the moving atom loses to one at rest, integrated over the impact area, and so is that area times half its loss in a head-on collision. It's for the elements' mean masses, and leaves out electronic stopping.", "values": [{"energy_eV": 100, "area_Å²": {"r²SCAN": 3.9, "LDA": 3.86, "PBE0": 3.9, "ωB97M-V": 3.91, "Hartree–Fock": 3.95, "MP2": 3.91, "CCSD(T)": 3.92, "ZBL": 4.46, "Kr–C": 4.06, "Molière": 4.55}, "formulas'_errors_in_%_of_r²SCAN's_area": {"ZBL": 14.5, "Kr–C": 4.2, "Molière": 16.8}, "nuclear_stopping": {"Si on Pt": {"energy_in_the_laboratory_eV": 114, "eV_Å²": {"r²SCAN": 98.1, "ZBL": 112.0}}, "Pt on Si": {"energy_in_the_laboratory_eV": 795, "eV_Å²": {"r²SCAN": 682.0, "ZBL": 781.0}}}}, {"energy_eV": 300, "area_Å²": {"r²SCAN": 2.48, "LDA": 2.46, "PBE0": 2.48, "ωB97M-V": 2.48, "Hartree–Fock": 2.49, "MP2": 2.49, "CCSD(T)": 2.49, "ZBL": 2.67, "Kr–C": 2.47, "Molière": 2.88}, "formulas'_errors_in_%_of_r²SCAN's_area": {"ZBL": 7.8, "Kr–C": -0.1, "Molière": 16.1}, "nuclear_stopping": {"Si on Pt": {"energy_in_the_laboratory_eV": 343, "eV_Å²": {"r²SCAN": 187.0, "ZBL": 202.0}}, "Pt on Si": {"energy_in_the_laboratory_eV": 2384, "eV_Å²": {"r²SCAN": 1300.0, "ZBL": 1400.0}}}}, {"energy_eV": 1000, "area_Å²": {"r²SCAN": 1.31, "LDA": 1.3, "PBE0": 1.31, "ωB97M-V": 1.31, "Hartree–Fock": 1.31, "MP2": 1.31, "CCSD(T)": 1.31, "ZBL": 1.4, "Kr–C": 1.31, "Molière": 1.55}, "formulas'_errors_in_%_of_r²SCAN's_area": {"ZBL": 7.1, "Kr–C": 0.2, "Molière": 18.9}, "nuclear_stopping": {"Si on Pt": {"energy_in_the_laboratory_eV": 1144, "eV_Å²": {"r²SCAN": 329.0, "ZBL": 353.0}}, "Pt on Si": {"energy_in_the_laboratory_eV": 7946, "eV_Å²": {"r²SCAN": 2290.0, "ZBL": 2450.0}}}}, {"energy_eV": 3000, "area_Å²": {"r²SCAN": 0.664, "LDA": 0.662, "PBE0": 0.663, "ωB97M-V": 0.664, "Hartree–Fock": 0.664, "ZBL": 0.708, "Kr–C": 0.667, "Molière": 0.772}, "formulas'_errors_in_%_of_r²SCAN's_area": {"ZBL": 6.6, "Kr–C": 0.6, "Molière": 16.4}, "nuclear_stopping": {"Si on Pt": {"energy_in_the_laboratory_eV": 3432, "eV_Å²": {"r²SCAN": 501.0, "ZBL": 534.0}}, "Pt on Si": {"energy_in_the_laboratory_eV": 23839, "eV_Å²": {"r²SCAN": 3480.0, "ZBL": 3710.0}}}}]}, "electronic_states": {"about": "In r²SCAN. The screening is the energy as a share of the bare nuclei's repulsion. The spin is the excess of electrons with one spin over those with the other, or 2S. Where S² is well over S(S + 1), the determinant mixes several spin states, and its spin needn't be the true ground state's. Other methods' spins are given where their lowest configuration's differs. A dipole is positive if the second atom's end is. The next configuration's energy is over the lowest's, and is given only where one that was run lies within 1 eV. It has to differ in its numbers of σ, π, δ or φ electrons, or of doubly filled orbitals.", "values": [{"distance_Å": 0.25, "screening": 0.162, "electrons": "34 σ, 38 π, 16 δ, 4 φ", "spin": 2, "S²": 2.01, "highest_filled_level_eV": -4.39, "dipole_D": -3.29, "starts_tried": 14}, {"distance_Å": 0.3, "screening": 0.124, "electrons": "33 σ, 39 π, 16 δ, 4 φ", "spin": 2, "S²": 2.01, "highest_filled_level_eV": -3.87, "dipole_D": -4.6, "next_configuration_eV": 0.61, "starts_tried": 15}, {"distance_Å": 0.35, "screening": 0.0973, "electrons": "33 σ, 39 π, 16 δ, 4 φ", "spin": 2, "S²": 2.01, "highest_filled_level_eV": -4.48, "dipole_D": -3.3, "next_configuration_eV": 0.48, "starts_tried": 14}, {"distance_Å": 0.4, "screening": 0.0774, "electrons": "34 σ, 38 π, 16 δ, 4 φ", "spin": 2, "S²": 2.01, "highest_filled_level_eV": -5.44, "dipole_D": -2.41, "starts_tried": 11}, {"distance_Å": 0.45, "screening": 0.0618, "electrons": "34 σ, 38 π, 16 δ, 4 φ", "spin": 2, "S²": 2.01, "highest_filled_level_eV": -5.72, "dipole_D": -1.63, "starts_tried": 10}, {"distance_Å": 0.5, "screening": 0.0497, "electrons": "34 σ, 38 π, 16 δ, 4 φ", "spin": 2, "S²": 2.01, "highest_filled_level_eV": -5.99, "dipole_D": -1.0, "starts_tried": 10}, {"distance_Å": 0.6, "screening": 0.033, "electrons": "33 σ, 39 π, 16 δ, 4 φ", "spin": 2, "S²": 2.01, "highest_filled_level_eV": -5.66, "dipole_D": 0.8, "next_configuration_eV": 0.52, "starts_tried": 11}, {"distance_Å": 0.7, "screening": 0.0227, "electrons": "33 σ, 39 π, 16 δ, 4 φ", "spin": 2, "S²": 2.01, "highest_filled_level_eV": -5.48, "dipole_D": 1.72, "next_configuration_eV": 0.51, "starts_tried": 11}, {"distance_Å": 0.8, "screening": 0.0159, "electrons": "34 σ, 38 π, 16 δ, 4 φ", "spin": 2, "S²": 2.01, "highest_filled_level_eV": -5.39, "dipole_D": 2.11, "next_configuration_eV": 0.37, "starts_tried": 12}, {"distance_Å": 0.9, "screening": 0.0111, "electrons": "34 σ, 38 π, 16 δ, 4 φ", "spin": 2, "S²": 2.05, "highest_filled_level_eV": -5.35, "dipole_D": 3.68, "next_configuration_eV": 0.87, "starts_tried": 16}, {"distance_Å": 1.0, "screening": 0.00761, "electrons": "35 σ, 37 π, 16 δ, 4 φ", "spin": 2, "S²": 2.01, "highest_filled_level_eV": -4.83, "dipole_D": -0.5, "next_configuration_eV": 0.43, "starts_tried": 16}, {"distance_Å": 1.1, "screening": 0.00511, "electrons": "35 σ, 37 π, 16 δ, 4 φ", "spin": 2, "S²": 2.01, "highest_filled_level_eV": -4.34, "dipole_D": -0.62, "next_configuration_eV": 0.78, "starts_tried": 12}, {"distance_Å": 1.2, "screening": 0.00335, "electrons": "36 σ, 36 π, 16 δ, 4 φ", "spin": 0, "S²": 0.0, "highest_filled_level_eV": -4.27, "dipole_D": -2.11, "spin_in_other_methods": {"Hartree–Fock": 2}, "next_configuration_eV": 0.2, "starts_tried": 19}, {"distance_Å": 1.3, "screening": 0.00208, "electrons": "36 σ, 36 π, 16 δ, 4 φ", "spin": 0, "S²": 0.0, "highest_filled_level_eV": -4.69, "dipole_D": -1.33, "next_configuration_eV": 0.81, "starts_tried": 17}, {"distance_Å": 1.4, "screening": 0.00117, "electrons": "36 σ, 36 π, 16 δ, 4 φ", "spin": 0, "S²": 0.0, "highest_filled_level_eV": -4.98, "dipole_D": -0.88, "starts_tried": 17}, {"distance_Å": 1.5, "screening": 0.000525, "electrons": "36 σ, 36 π, 16 δ, 4 φ", "spin": 0, "S²": 0.0, "highest_filled_level_eV": -5.18, "dipole_D": -0.62, "starts_tried": 17}, {"distance_Å": 1.6, "screening": 6.27e-05, "electrons": "36 σ, 36 π, 16 δ, 4 φ", "spin": 0, "S²": 0.0, "highest_filled_level_eV": -5.34, "dipole_D": -0.49, "starts_tried": 21}, {"distance_Å": 1.8, "screening": -0.000483, "electrons": "36 σ, 36 π, 16 δ, 4 φ", "spin": 0, "S²": 0.0, "highest_filled_level_eV": -5.51, "dipole_D": -0.51, "starts_tried": 21}, {"distance_Å": 2.0, "screening": -0.00071, "electrons": "36 σ, 36 π, 16 δ, 4 φ", "spin": 0, "S²": 0.0, "highest_filled_level_eV": -5.53, "dipole_D": -0.78, "starts_tried": 26}]}, "convergence_with_the_basis": [{"distance_Å": 0.4, "r²SCAN_eV": {"double_zeta": 3070.4, "triple_zeta": 3041.7, "quadruple_zeta": 3037.9}, "triple_over_quadruple_in_%": 0.1}, {"distance_Å": 0.8, "r²SCAN_eV": {"double_zeta": 317.2, "triple_zeta": 312.9, "quadruple_zeta": 312.1}, "triple_over_quadruple_in_%": 0.3}, {"distance_Å": 1.3, "r²SCAN_eV": {"double_zeta": 25.71, "triple_zeta": 25.14, "quadruple_zeta": 25.05}, "triple_over_quadruple_in_%": 0.4}, {"distance_Å": 1.5, "r²SCAN_eV": {"double_zeta": 5.845, "triple_zeta": 5.499, "quadruple_zeta": 5.45}, "triple_over_quadruple_in_%": 0.9}], "against_VASP": {"about": "How close VASP's PAW files can come. These are other runs than those above: r²SCAN without spin and with Fermi smearing of 0.3 eV, for the pair and its atoms, so that both codes treat spin and occupations alike. The values are free energies. VASP had its PBE-made files, a cubic box of 11 Å and the stated cutoff. Its error is against PySCF with all electrons, and includes those of its frozen cores, its overlapping spheres, its cutoff and its box, and that of PySCF's basis. The box's reached 3.5% in tests with Cs, at 3 eV. VASP's error is given as a percentage only where the all-electron repulsion is over 3 eV. A null is a run that didn't converge or finish, as VASP's may not where its spheres overlap far.", "values": [{"distance_Å": 0.9, "all_electrons_eV": 194.3, "VASP_eV": {"Si and Pt at 400 eV": 85.78, "Si and Pt_pv at 400 eV": 120.8, "Si_sv_GW and Pt_sv_GW at 900 eV": 233.3}, "error_in_%": {"Si and Pt at 400 eV": -55.9, "Si and Pt_pv at 400 eV": -37.9, "Si_sv_GW and Pt_sv_GW at 900 eV": 20.0}}, {"distance_Å": 1.0, "all_electrons_eV": 119.8, "VASP_eV": {"Si and Pt at 400 eV": 60.41, "Si and Pt_pv at 400 eV": 82.32, "Si_sv_GW and Pt_sv_GW at 900 eV": 137.9}, "error_in_%": {"Si and Pt at 400 eV": -49.6, "Si and Pt_pv at 400 eV": -31.3, "Si_sv_GW and Pt_sv_GW at 900 eV": 15.1}}, {"distance_Å": 1.1, "all_electrons_eV": 73.09, "VASP_eV": {"Si and Pt at 400 eV": 42.43, "Si and Pt_pv at 400 eV": 55.52, "Si_sv_GW and Pt_sv_GW at 900 eV": 80.54}, "error_in_%": {"Si and Pt at 400 eV": -42.0, "Si and Pt_pv at 400 eV": -24.0, "Si_sv_GW and Pt_sv_GW at 900 eV": 10.2}}, {"distance_Å": 1.2, "all_electrons_eV": 43.78, "VASP_eV": {"Si and Pt at 400 eV": 29.1, "Si and Pt_pv at 400 eV": 36.31, "Si_sv_GW and Pt_sv_GW at 900 eV": 46.47}, "error_in_%": {"Si and Pt at 400 eV": -33.5, "Si and Pt_pv at 400 eV": -17.1, "Si_sv_GW and Pt_sv_GW at 900 eV": 6.2}}, {"distance_Å": 1.3, "all_electrons_eV": 25.14, "VASP_eV": {"Si and Pt at 400 eV": 18.8, "Si and Pt_pv at 400 eV": 22.32, "Si_sv_GW and Pt_sv_GW at 900 eV": 26.1}, "error_in_%": {"Si and Pt at 400 eV": -25.2, "Si and Pt_pv at 400 eV": -11.2, "Si_sv_GW and Pt_sv_GW at 900 eV": 3.8}}, {"distance_Å": 1.4, "all_electrons_eV": 13.21, "VASP_eV": {"Si and Pt at 400 eV": 10.76, "Si and Pt_pv at 400 eV": 12.28, "Si_sv_GW and Pt_sv_GW at 900 eV": 13.64}, "error_in_%": {"Si and Pt at 400 eV": -18.5, "Si and Pt_pv at 400 eV": -7.0, "Si_sv_GW and Pt_sv_GW at 900 eV": 3.2}}, {"distance_Å": 1.5, "all_electrons_eV": 5.56, "VASP_eV": {"Si and Pt at 400 eV": 4.717, "Si and Pt_pv at 400 eV": 5.298, "Si_sv_GW and Pt_sv_GW at 900 eV": 5.779}, "error_in_%": {"Si and Pt at 400 eV": -15.2, "Si and Pt_pv at 400 eV": -4.7, "Si_sv_GW and Pt_sv_GW at 900 eV": 3.9}}, {"distance_Å": 1.6, "all_electrons_eV": 0.684, "VASP_eV": {"Si and Pt at 400 eV": 0.441, "Si and Pt_pv at 400 eV": 0.622, "Si_sv_GW and Pt_sv_GW at 900 eV": 0.785}}, {"distance_Å": 1.8, "all_electrons_eV": -4.153, "VASP_eV": {"Si and Pt at 400 eV": -4.131, "Si and Pt_pv at 400 eV": -4.157, "Si_sv_GW and Pt_sv_GW at 900 eV": -4.135}}, {"distance_Å": 2.0, "all_electrons_eV": -5.537, "VASP_eV": {"Si and Pt at 400 eV": -5.506, "Si and Pt_pv at 400 eV": -5.541, "Si_sv_GW and Pt_sv_GW at 900 eV": -5.529}}, {"distance_Å": 2.2, "all_electrons_eV": -5.413, "VASP_eV": {"Si and Pt at 400 eV": -5.393, "Si and Pt_pv at 400 eV": -5.417, "Si_sv_GW and Pt_sv_GW at 900 eV": -5.406}}]}, "run_times": ["a free atom's levels in PySCF, in r²SCAN and then Hartree–Fock, to choose its frozen core, 2 runs (1 atoms): 2 to 10 s each on 16 vCPUs (AMD EPYC).", "all-electron runs of a free atom in PySCF: a search of its configurations in r²SCAN, and then LDA, PBE0, ωB97M-V, Hartree–Fock, MP2 and CCSD(T), 2 runs (1 atoms): 9 to 421 s each on 16 vCPUs (AMD EPYC).", "all-electron runs of the pair at each distance in PySCF: a search of its configurations in r²SCAN, and then LDA, PBE0, ωB97M-V, Hartree–Fock, MP2 and CCSD(T) (2 atoms): 2,543 s on 32 vCPUs (AMD EPYC).", "a search of the pair's configurations, in all-electron Hartree–Fock in PySCF (2 atoms): 1,330 s on 16 vCPUs (AMD EPYC).", "all-electron runs of a free atom in PySCF, from each high-spin filling of its s and d orbitals: r²SCAN, LDA, PBE0, ωB97M-V, Hartree–Fock, MP2 and CCSD(T) (1 atoms): 360 s on 16 vCPUs (AMD EPYC).", "all-electron r²SCAN single points without spin in PySCF, of the pair and its atoms (2 atoms): 172 s on 16 vCPUs (Intel Xeon)."]}